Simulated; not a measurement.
{"formula": "Cr2CoB2", "space_group": "Immm", "property": "optical response and colour of a metal", "method": {"name": "r²SCAN", "program": "dft", "known_error": "In our tests on 21 metals, its reflectance near 633 nm missed the measured one by 4 percentage points in the median, but by 19 to 28 in copper, TiN and AuAl₂, and in an earlier test by 38 in VN."}, "notes": ["The spectrum is that of independent particles, without local fields or spin–orbit coupling. The free electrons' damping isn't calculated, but taken as 0.1 eV. The transitions between bands are smeared by 0.1 eV, and their lifetimes, which would smooth peaks and dips, are left out.", "A reflectance is a flat surface's at normal incidence, and the colour is that of its mirror reflection in daylight. They and ε are means over polarisations. The film is free-standing and has that mean ε, and the sunlight is AM1.5G. The sphere is far smaller than the wavelength, and a value for a range is a mean over photon energy. The dip is the lowest clear local minimum from 390 to 750 nm, and its place is only rough.", "These are the figures of the magnetic order that is given, and can change much with that order. The plasma energy and colour can be far off if the moments are false.", "The lowest plasmon is taken as the first energy at which ε₁ rises through zero with an ε₂ under 2, or under 5 if that zero is sharp. The strongest peak of energy loss can lie far higher. Over 8 eV ε₁ often grazes zero, so the plasmon can be many eV wide, and another zero could have counted. Its energy hasn't been tested against measurement.", "The remaining notes are on the crystal's structure and ground state.", "r²SCAN puts the magnetic metals Cr, Fe and Co too low in energy beside many of their compounds, so one that has been made can seem unstable, most of all where that element is among its competing phases.", "r²SCAN can give a metal moments that are too large, or that the real one lacks, and can choose the wrong order."], "values": {"unscreened_plasma_energy_of_free_electrons_eV": 2.47, "least_unscreened_plasma_energy_over_polarisations_eV": 1.98, "polarisation_of_plasmon_and_onset": "along b", "lowest_plasmon_eV": 10.79, "interband_onset_eV": null, "reflectance_percent": {"450 nm": 52, "550 nm": 60, "633 nm": 61, "650 nm": 61}, "permittivity_at_633_nm": {"ε1": 0.14, "ε2": 32}, "dip_in_reflectance": {"wavelength_nm": 420, "reflectance_percent": 51}, "interband_ε2": {"0.5 eV": 68, "0.75 eV": 49, "1 eV": 52, "1.25 eV": 45, "1.5 eV": 46, "2 eV": 31, "3 eV": 18, "5 eV": 9.0}, "colour_CIELAB": {"L*": 82, "a*": -1, "b*": 7, "C*": 7}, "sunlight_absorbed_by_an_opaque_piece_percent": 39, "daylight_through_a_10_nm_film_percent": 16, "width_of_hyperbolic_range_eV": 0.0, "absorption_of_a_small_sphere_in_water_um2_per_um3": {"400 to 700 nm": 12, "700 to 1350 nm": 3.0}, "mean_interband_ε2_from_800_to_2500_nm": 51}, "structure": {"cell": {"a": 2.985, "b": 4.396, "c": 6.713}, "sites": [["Cr", "4i", 0, 0, 0.2988], ["Co", "2b", 0, 0.5, 0.5], ["B", "4g", 0, 0.3016, 0]], "relaxed_in": "r²SCAN", "starting_structure": "a guess, made by putting other elements into another crystal's structure, and relaxing or resizing it with learned potentials"}, "ground_state": {"method": "r²SCAN", "program": "dft", "energy_above_hull_meV_per_atom": 71, "magnetic_order": "antiferromagnetic"}, "notes_on_the_results": {"notes": ["The free electrons' plasma energy is 2.47 eV (2.7 along a, 2.7 along b and 2.0 along c). The plasmon is given for light polarised along b, where the crystal conducts best. That polarisation's ε₁ first rises through zero at 0.29 eV, but with an ε₂ of 40 that is too damped to count as a plasmon. The lowest zero that is sharp, or has little loss, is the plasmon at 10.79 eV.", "Up to 8 eV, the mean ε₂ of the transitions between bands has a local peak of 72 at 0.6 eV. For light polarised along b, the ε₂ of the transitions between bands is already over 1 at 0.3 eV, the lowest energy that is looked at, so no onset is given. A clear window, in which it stays under 1 just above the plasmon, is looked for only where the plasmon lies under 5 eV.", "At 633 nm, by axis, ε is 4.1 + 34i along a, −6.1 + 31i along b and 2.4 + 30i along c. Depending on the polarisation, it reflects 60% along a, 64% along b and 59% along c, a contrast of 6 points by the unrounded values.", "The absorption of a small sphere of it in water has no strong, clear peak between 0.5 and 5 eV, but rises to 57 μm² per μm³ by 5 eV. The sphere's plasmon needs ε₁ near −3.5 and a small ε₂.", "From 2.53 eV to 3.37 eV, ε₁ is negative for one polarisation and positive for another, and that is the widest of several such stretches. But to count as hyperbolic it has to be larger in size than ε₂ in both, and no such range is 0.05 eV wide. Within that stretch it comes nearest at 2.65 eV, where ε is −1.4 + 20i along a, 2.5 + 16i along b and −2.7 + 18i along c."]}, "run_times": {"this_property": ["r²SCAN single point with independent-particle optics (5 atoms, 2,048 k-points, 1,024-point k-mesh for the optics, 58 bands, k·p interpolation between the k-points, spin-polarised): 3.7 min on 4 vCPUs (AMD EPYC)."]}}